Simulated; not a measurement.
{"formula": "Th3PuO8", "space_group": "R-3m", "property": "electric field gradients and quadrupole couplings", "method": {"name": "r²SCAN+U (U = 1 eV on Pu)", "program": "dft", "known_error": "In our tests on 74 crystals, none a known magnet or with a U, 83 quadrupole couplings lay typically 10% from the measured ones, but small ones can be far off, and in four salts with nearly degenerate d orbitals Fe's Mössbauer splittings were mostly 1.6 to 3 times too large."}, "notes": ["The gradients are for atoms at rest. Vzz is the tensor's principal value of largest size. A coupling is the size of eQVzz/h, for the isotope's tabulated quadrupole moment Q (Stone, IAEA, INDC(NDS)-0833, 2021). A site's number counts its element's sites in the structure's order.", "Spin–orbit coupling is left out, which can move the gradients at and beside Th and Pu. In our tests it moved some heavy elements' by next to nothing, and Bi's in Bi₂Se₃ by over half.", "We haven't compared a gradient at Th1 and Th2 with measurement, so the known error doesn't cover it.", "The gradients are those of the magnetic state, whose order, uneven filling of the orbitals or slight distortion can give a site a gradient or an asymmetry that the structure's symmetry forbids. Where it makes a site's atoms differ, the largest is given. An NQR line leaves out the hyperfine field of that order, which would split it.", "The remaining notes are on the crystal's structure and ground state.", "r²SCAN+U can choose the wrong magnetic order, or give one to a crystal that really has none."], "caution": "The crystal's structure or ground state is in some doubt; see the notes after the results.", "values": {"sites": {"Th1": {"Vzz_1e21_V_per_m2": 4.81, "asymmetry": 0.0, "isotope": "229Th", "quadrupole_coupling_size_MHz": 362, "highest_NQR_line_MHz": 109}, "Th2": {"Vzz_1e21_V_per_m2": 2.99, "asymmetry": 0.0, "isotope": "229Th", "quadrupole_coupling_size_MHz": 225, "highest_NQR_line_MHz": 67.4}, "Pu": {"Vzz_1e21_V_per_m2": null}, "O1": {"Vzz_1e21_V_per_m2": 0.14, "asymmetry": 0.0, "Vzz_axis": "along c (towards a neighbouring Th)", "isotope": "17O", "quadrupole_coupling_size_MHz": 0.087, "highest_NQR_line_MHz": 0.026}, "O2": {"Vzz_1e21_V_per_m2": -1.2, "asymmetry": 0.0, "Vzz_axis": "along c (towards a neighbouring Th)", "isotope": "17O", "quadrupole_coupling_size_MHz": 0.743, "highest_NQR_line_MHz": 0.223}, "O3": {"Vzz_1e21_V_per_m2": 0.125, "asymmetry": 0.0, "Vzz_axis": "along c (towards a neighbouring Th)", "isotope": "17O", "quadrupole_coupling_size_MHz": 0.077, "highest_NQR_line_MHz": 0.023}, "O4": {"Vzz_1e21_V_per_m2": 0.104, "asymmetry": 0.0, "Vzz_axis": "along c (towards a neighbouring Pu)", "isotope": "17O", "quadrupole_coupling_size_MHz": 0.064, "highest_NQR_line_MHz": 0.019}}}, "structure": {"cell": {"a": 3.927, "c": 38.517}, "sites": [["Th", "3a", 0, 0, 0], ["Th", "6c", 0, 0, 0.2486], ["Pu", "3b", 0, 0, 0.5], ["O", "6c", 0, 0, 0.0634], ["O", "6c", 0, 0, 0.1856], ["O", "6c", 0, 0, 0.3121], ["O", "6c", 0, 0, 0.4391]], "relaxed_in": "r²SCAN+U (U = 1 eV on Pu)", "starting_structure": "a guess, made by putting other elements into another crystal's structure, and relaxing or resizing it with learned potentials"}, "ground_state": {"method": "r²SCAN+U", "program": "dft", "energy_above_hull_meV_per_atom": 8, "magnetic_order": "ferromagnetic", "kind_of_order_is_decided_in_this_method": false}, "notes_on_the_results": {"notes": ["In 10²¹ V/m², Vzz comes out as −0.37 (asymmetry 0.00) at Pu. That isn't given as a value, since the f shell may be partly filled, and this calculation can't be relied on for which of its orbitals are filled.", "By Löwdin's projections, O1's p orbital along the axis of Vzz holds 1.63 electrons, and the two across it 1.63 each on average; O2's p orbital along the axis of Vzz holds 1.63 electrons, and the two across it 1.61 each on average; O3's p orbital along the axis of Vzz holds 1.63 electrons, and the two across it 1.63 each on average. These counts move charge from anions to cations, so they compare only between sites with like neighbours, and to about 0.03 electron. In our tests an imbalance of under 0.2 electron followed the gradient poorly.", "The remaining notes are on the crystal's structure and ground state.", "The ground state's moments on plutonium are the spins alone, without the orbital moments that spin–orbit coupling brings. The real moments on plutonium, and their order, may be quite different, or they may vanish.", "The magnetic order is undecided, since the lowest states are too close to rank with confidence.", "The electrons with a U may settle in several states, and this is the lowest that a search found in this cell."]}, "run_times": {"this_property": ["r²SCAN+U single point with electric field gradients (12 atoms, 338 k-points, spin-polarised): 66 s on 4 vCPUs (Intel Xeon).", "r²SCAN+U single point (12 atoms, 338 k-points, spin-polarised): 93 s on 4 vCPUs (Intel Xeon).", "Together these used 11 vCPU-minutes."]}}